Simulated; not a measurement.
{"formula": "Pt8Zn2As", "space_group": "P4/mmm", "property": "relaxed structure and formation energy", "method": {"name": "r²SCAN", "program": "our DFT code", "known_error": "On alloys and other crystals with few anions or none in our tests, it missed measured formation enthalpies by 0.05 eV per atom and volumes by 1.5% on average. Its competing phases and elements may have used any of our builds. Put on one zero, their energies agreed within 0.13 meV per atom in nine of ten, but about one magnetic run in fifty ended in another state."}, "notes": ["A learned potential took the relaxation's first steps, and DFT finished it. No distortion of lower symmetry was looked for, except any that an order of spins or orbitals brings, so the crystal may be unstable against one.", "The values with spin–orbit coupling rest on a further run, with no atom moved. All the others leave it out. In our tests on six compounds, our DFT code and VASP differed by 0.01 eV per atom on average in the coupling's effect on the formation energy.", "The hull is built from a list of measured and predicted phases of these elements, in the same method. Most of those were relaxed by a learned potential and then loosely by DFT, which in a few left the potential's cell as it was.", "In our tests the cohesive energies of 22 transition metals missed by 0.4 eV per atom on average, and a compound carries its elements' errors in proportion.", "The states at the Fermi level are averaged over about 0.1 eV.", "A label such as Pt1 counts that element's sites, in the structure's order.", "The formation energy is relative to fcc Pt, hcp Zn and black As (not its usual form).", "Our list of phases has no other structure of this formula, so none was compared."], "values": {"formation_energy_eV_per_atom": -0.35, "energy_above_hull_meV_per_atom": 7, "cohesive_energy_eV_per_atom": 5.01, "band_gap_eV": 0.0, "states_at_fermi_level_per_eV_per_atom": 0.76, "unenhanced_sommerfeld_coefficient_mJ_per_K2_per_mol_of_atoms": 1.78, "density_g_per_cm3": 17.36, "volume_Å3_per_atom": 15.36, "magnetic_order": "none", "formation_energy_with_spin_orbit_eV_per_atom": -0.32, "band_gap_with_spin_orbit_eV": 0.0, "states_at_fermi_level_with_spin_orbit_per_eV_per_atom": 0.75, "dimensions_of_bonding": 3, "is_polar": false, "nearest_neighbours_Å": {"Pt–As": 2.54, "Pt–Pt": 2.75, "Pt–Zn": 2.76}, "neighbours": {"Pt1": "8 Pt (4 at 2.75 and 4 at 2.76 Å) and 4 Zn at 2.77 Å [cuboctahedron]", "Pt2": "8 Pt (4 at 2.75 and 4 at 2.78 Å) and 4 Zn at 2.76 Å [cuboctahedron]", "Pt3": "2 As at 2.54 Å, 2 Zn at 2.76 Å and 7 Pt (4 at 2.76, 2 at 2.78 and 1 at 3.24 Å)", "Zn": "12 Pt (8 at 2.76 and 4 at 2.77 Å) [cuboctahedron]", "As": "8 Pt at 2.54 Å [AsPt₈ cube]"}, "shortest_distances_of_other_pairs_Å": {"Zn–Zn": 3.91}, "lowest_mixture_of_other_formulas": [{"formula": "Pt5ZnAs", "space_group": "P4/mmm", "share_of_atoms": 0.636, "formation_energy_eV_per_atom": -0.353, "structure_is_from": "the Materials Project"}, {"formula": "Pt3Zn", "space_group": "Pm-3m", "share_of_atoms": 0.364, "formation_energy_eV_per_atom": -0.364, "structure_is_from": "the Materials Project"}], "energy_above_that_mixture_meV_per_atom": 7}, "structure": {"cell": {"a": 3.907, "c": 11.069}, "sites": [["Pt", "2e", 0, 0.5, 0.5], ["Pt", "2g", 0, 0, 0.3254], ["Pt", "4i", 0, 0.5, 0.1465], ["Zn", "2h", 0.5, 0.5, 0.3229], ["As", "1a", 0, 0, 0]], "relaxed_in": "r²SCAN", "before_relaxation": {"source": "a guess, made by putting other elements into another crystal's structure, and relaxing or resizing it with learned potentials", "space_group": "P4/mmm", "cell": {"a": 3.922, "c": 10.978}, "sites": [["Pt", "2e", 0, 0.5, 0.5], ["Pt", "2g", 0, 0, 0.3246], ["Pt", "4i", 0, 0.5, 0.1451], ["Zn", "2h", 0.5, 0.5, 0.323], ["As", "1a", 0, 0, 0]]}}, "notes_on_the_results": {"notes": ["The relaxed crystal is itself among the listed phases, one built by analogy with a form of Pt₈In₂As.", "No lower state came from starting with parallel or opposed spins."]}, "run_times": {"relaxation_and_ground_state": ["The learned potential PET-MAD, first guess at the structure, which DFT may not use (11 atoms): 12 s on 4 vCPUs (AMD EPYC).", "Our DFT code, r²SCAN single point, 10 runs (11 atoms): from 10 s (200 k-points, light settings) to 31 s (196 k-points, spin-polarised, light settings) on 4 vCPUs (AMD EPYC), summing to 2.9 min.", "Our DFT code, r²SCAN single point, 2 runs (22 atoms, spin-polarised, light settings): 15 s (98 k-points) and 35 s (100 k-points) on 16 vCPUs (AMD EPYC).", "Our DFT code, r²SCAN relaxation (11 atoms, 256 k-points, 5 steps): 12 s on 16 vCPUs (AMD EPYC).", "Our DFT code, r²SCAN single point with band energies (11 atoms, 256 k-points, bands at 126 k-points): 8 s on 16 vCPUs (AMD EPYC).", "Our DFT code, r²SCAN single point with density of states (11 atoms, 128 k-points, 1,024-point k-mesh for the density of states): 18 s on 4 vCPUs (AMD EPYC).", "Our DFT code, r²SCAN+SOC single point with density of states (11 atoms, 128 k-points, 1,024-point k-mesh for the density of states): 31 s on 16 vCPUs (AMD EPYC).", "Together these used 40 vCPU-minutes."]}}